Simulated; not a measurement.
{"step": "CH3CH2CH2CH2* → CH3CH2CH2CH* + H*", "face": "RhAl(110)", "about": "Part of a network of reactions for the thermal atomic layer deposition of RhAl on itself. The slab was cut from the crystal at rev-vdW-DF2's lattice (a = 2.990 Å), and is 6.4 Å thick, with its lowest 50% of atoms held and Al and Rh outermost. In rev-vdW-DF2 it had the lowest surface energy of 8 endings of 5 low-index faces that aren't polar, each in its smallest cell, at chemical potentials midway between those of the film's equilibria with its two neighbouring solids. In rev-vdW-DF2's tests of this slab with Cl, CO and an adatom, a finer k-mesh than the energies' moved an energy of adsorption by up to 0.04 eV (2.3%), a wider cell (where the site was the same) by 0.009 eV (0.5%), and more held layers by 0.06 eV (3.7%), where the percentages are of those energies' mean size.", "method": "Plane-wave PAW DFT in our DFT code. rev-vdW-DF2 made the structures and vibrations, from starts that learned potentials proposed, and r²SCAN+rVV10, optB88-vdW and RPBE are single points on those structures. optB88-vdW is close kin to rev-vdW-DF2, so their agreement shows little, and RPBE has no dispersion, so it binds large fragments too weakly. A star marks what is adsorbed. Each fragment is alone in its cell on a clean face, where a film that grows is crowded and rough. Energies are electronic, with no zero-point energy unless they say so. The slab is Al32Rh32, with its lowest 32 atoms held, in a cell of 1.01 nm² by 25 Å, with a dipole correction. Its k-mesh is 2×2 shifted for structures and 3×3 for energies, which are extrapolated from a Gaussian smearing of 0.2 eV. Each energy had a search for lower electronic states. rev-vdW-DF2's also tested for a magnet, and the other methods have spin only where it found one. Wavenumbers are with the slab held still, so by the reduced mass the stretch of a bond to one of its atoms is too low, by up to about half where that atom is much the lighter. Reactants and products are each at their lowest found, and apart, from runs that aren't among those timed here. Atoms count as bonded within 1.22 times the sum of their covalent radii plus 0.1 Å, and hollows of different stacking aren't told apart.", "search": "The learned potential PET-MAD began 18 scans and 40 guesses with the bonds half made, and refined the lowest, which it also tried at 24 other places. Another learned potential climbed from 32 copies of the lowest tops. DFT tried 4 of the lowest paths, and a lower one may exist. Moves between sites and conformers are taken to be faster than the step. One calculator jumped between all these structures, which is the likely cause of any warning on its trajectory's energy.", "known_errors": ["Against 15 barriers of small molecules on Ru, Rh, Ir and NiAl, derived from measurements (three are those of functionals that match molecular beams, one of them RPBE), the mean absolute error was 0.41 eV (46% of the mean size) in rev-vdW-DF2, 0.50 (55%) in r²SCAN+rVV10, 0.35 (39%) in optB88-vdW and 0.16 (18%) in RPBE. On average rev-vdW-DF2 put the 7 from the gas 0.56 eV (77%) too low, the 5 splittings on the surface 0.29 eV (31%) too low and the 3 recombinations 0.28 eV (22%) too high. In rev-vdW-DF2, 29 differences between them of over 0.2 eV (0.87 on average) were 58% off, and 86% had the right sign. So rev-vdW-DF2 missed our pass mark (0.2 eV and 25%, with differences under 50% off and 85% right in sign). RPBE met it. Trends between faces are barely tested. No measured case had a halogen, a precursor or a large ligand, or was on Mo or a silicide.", "A random 162 steps were searched again on PET-MAD alone, about three times as hard and from another seed. In rev-vdW-DF2 its top was over 0.1 eV lower (about 14% of a typical barrier) in 24, and that much higher in 11. Only 10 of the lower ones were converged saddles that lead to the products, and those were at most 0.5 eV lower.", "As a test of the program alone, VASP made r²SCAN+rVV10 single points on the same structures for 1099 steps of smaller fragments without spin. Its barriers differed from our DFT code's by a mean 0.004 eV (0.6% of their mean size), and by at most 0.03."], "outcome": "The top is a saddle that was converged on DFT's forces, with a negative curvature along its mode. DFT relaxations from its two sides gave the structures before and after it. Those could stop at 0.05 eV/Å, so either may be a shelf and no true minimum.", "top_above_the_reactants_eV": {"rev-vdW-DF2": 0.68, "r²SCAN+rVV10": 0.68, "optB88-vdW": 0.79, "RPBE": 0.64, "range": "0.15 eV, 22% of their mean size (0.11 eV without RPBE)"}, "reaction_energy_eV": {"rev-vdW-DF2": 0.21, "r²SCAN+rVV10": 0.16, "optB88-vdW": 0.31, "RPBE": 0.26, "range": "0.15 eV, 64% of their mean size (0.15 eV without RPBE)", "signs": "agree"}, "rates": {"about": "By transition-state theory, at kT/h over the highest in free energy of the top and the two sides, with no tunnelling, diffusion or count of equivalent paths. Where two fragments meet, a constant is per site, and is to be multiplied by both coverages. The adsorbate's atoms vibrate harmonically on a rigid slab, with imaginary modes and those under 50 cm⁻¹ raised to that, which understates the entropy of what is loosely bound.", "°C": [200, 300, 400], "forward": {"rev-vdW-DF2_zero_point_change_to_the_top_eV": -0.12, "rev-vdW-DF2_prefactor_over_the_top_at_300_°C_per_s": "6.9e+12", "log10_rate_constant_per_s": {"rev-vdW-DF2": [6.8, 7.9, 8.7], "r²SCAN+rVV10": [6.9, 8.0, 8.7], "optB88-vdW": [5.6, 6.9, 7.9], "RPBE": [7.2, 8.2, 9.0], "range": [1.6, 1.3, 1.1], "range_without_RPBE": [1.3, 1.1, 0.8]}}, "backward": {"rev-vdW-DF2_zero_point_change_to_the_top_eV": 0.01, "rev-vdW-DF2_prefactor_over_the_top_at_300_°C_per_s": "1.6e+13", "log10_rate_constant_per_s": {"rev-vdW-DF2": [8.0, 8.9, 9.6], "r²SCAN+rVV10": [7.6, 8.6, 9.4], "optB88-vdW": [7.9, 8.9, 9.6], "RPBE": [9.0, 9.8, 10.3], "range": [1.4, 1.2, 0.9], "range_without_RPBE": [0.4, 0.3, 0.2]}}}, "in_rev-vdW-DF2": {"apart": {"CH3CH2CH2CH2*": "C to 1 Rh; H to 1 Rh", "CH3CH2CH2CH*": "C to 1 Al and 2 Rh; H to 1 Al", "H*": "H to 1 Al and 2 Rh"}, "along_the_path": {"before": {"eV_against_the_top_on_the_structures_mesh": -0.72, "parting_C1–H3_Å": 1.1, "bonded": "C to 1 Rh"}, "top": {"eV_against_the_top_on_the_structures_mesh": 0.0, "parting_C1–H3_Å": 1.69, "bonded": "C to 1 Al and 2 Rh; H to 1 Rh"}, "after": {"eV_against_the_top_on_the_structures_mesh": -0.43, "parting_C1–H3_Å": 3.04, "bonded": "C to 1 Al and 2 Rh; H to 1 Al; H to 2 Rh"}}, "at_the_top": {"bonds_to_the_slab_Å": {"C1–Rh(s)": [2.17, 2.21], "C1–Al(s)": [2.39], "H3–Rh(s)": [1.62]}, "own_bonds_Å": {"C1–C4": 1.53, "C4–C7": 1.53, "C7–C10": 1.53}, "bader_charge_e": -0.41, "bader_charges_e": {"C1": -0.39, "C4": 0.07, "C7": 0.05, "C10": 0.03}, "work_function_eV": {"clean": 5.05, "with_it": 4.55}, "d_band_centre_of_the_bonded_atoms_when_clean_eV": -1.61, "largest_move_of_a_slab_atom_Å": 0.2, "wavenumbers_cm-1": "708i 27 57 92 114 174 214 246 311 384 426 531 729 848 872 921 982 1029 1052 1070 1204 1240 1272 1314 1333 1365 1413 1437 1448 1455 1884 2697 2878 2909 2921 2936 2951 2999 3011", "structure_Å": "C1 0.00 0.00 1.56; H2 -0.81 0.67 1.95; H3 1.10 1.27 1.58; C4 0.54 -0.68 2.81; H5 1.44 -1.27 2.58; H6 0.85 0.09 3.54; C7 -0.50 -1.58 3.49; H8 -1.40 -0.99 3.72; H9 -0.81 -2.36 2.77; C10 0.05 -2.23 4.76; H11 0.35 -1.47 5.50; H12 -0.71 -2.87 5.23; H13 0.93 -2.85 4.54; Al(s) -1.43 1.02 -0.07; Rh(s) -0.38 -1.35 -0.10; Rh(s) 1.27 0.93 0.00"}}, "run_times": ["a search for a fragment's poses with the learned potential PET-MAD (77 atoms): 267 s on 16 vCPUs (AMD EPYC).", "a search for a step's saddles with the learned potential PET-MAD (77 atoms): 403 s on 16 vCPUs (AMD EPYC).", "rev-vdW-DF2 search for a saddle and its ends in our DFT code, with the learned potential PET-MAD choosing the steps, 2 runs (77 atoms): 517 to 569 s each on 16 vCPUs (AMD EPYC).", "rev-vdW-DF2 relaxation of a slab in our DFT code (64 atoms): 21 s on 16 vCPUs (AMD EPYC).", "rev-vdW-DF2 single point on a slab in our DFT code, with a search for lower electronic states, 3 runs (64 to 77 atoms): 12 to 495 s each on 16 vCPUs (AMD EPYC, Intel Xeon).", "r²SCAN+rVV10 single point on a slab in our DFT code, with a search for lower electronic states, 2 runs (64 to 77 atoms): 72 to 93 s each on 16 vCPUs (AMD EPYC).", "optB88-vdW single point on a slab in our DFT code, with a search for lower electronic states, 2 runs (64 to 77 atoms): 21 to 40 s each on 16 vCPUs (AMD EPYC).", "RPBE single point on a slab in our DFT code, with a search for lower electronic states, 2 runs (64 to 77 atoms): 18 to 29 s each on 16 vCPUs (AMD EPYC).", "searches for saddles and their ends with a learned potential, and not DFT (77 atoms): 23 s on one shared H100.", "rev-vdW-DF2 force constants of an adsorbate by finite differences in our DFT code, 3 runs (77 atoms): 307 to 1,088 s each on 16 vCPUs (AMD EPYC, Intel Xeon)."]}